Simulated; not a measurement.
{"formula": "TaWCr2", "space_group": "Fm-3m", "property": "optical response and colour of a metal", "method": {"name": "r²SCAN", "program": "dft", "known_error": "In our tests on 21 metals, its reflectance near 633 nm missed the measured one by 4 percentage points in the median, but by 19 to 28 in copper, TiN and AuAl₂, and in an earlier test by 38 in VN."}, "notes": ["The spectrum is that of independent particles, without local fields or spin–orbit coupling. The free electrons' damping isn't calculated, but taken as 0.1 eV. The transitions between bands are smeared by 0.1 eV, and their lifetimes, which would smooth peaks and dips, are left out.", "A reflectance is a flat surface's at normal incidence, and the colour is that of its mirror reflection in daylight. They and ε are means over polarisations. The film is free-standing and has that mean ε, and the sunlight is AM1.5G. The sphere is far smaller than the wavelength, and a value for a range is a mean over photon energy. The dip is the lowest clear local minimum from 390 to 750 nm, and its place is only rough.", "The lowest plasmon is taken as the first energy at which ε₁ rises through zero with an ε₂ under 2, or under 5 if that zero is sharp. The strongest peak of energy loss can lie far higher. Over 8 eV ε₁ often grazes zero, so the plasmon can be many eV wide, and another zero could have counted. Its energy hasn't been tested against measurement.", "The remaining notes are on the crystal's structure and ground state.", "r²SCAN puts the magnetic metals Cr, Fe and Co too low in energy beside many of their compounds, so one that has been made can seem unstable, most of all where that element is among its competing phases."], "structure": {"cell": {"a": 6.087}, "sites": [["Ta", "4a", 0, 0, 0], ["W", "4b", 0.5, 0.5, 0.5], ["Cr", "8c", 0.25, 0.25, 0.25]], "relaxed_in": "r²SCAN", "starting_structure": "a calculated one from the Alexandria database"}, "values": {"unscreened_plasma_energy_of_free_electrons_eV": 6.24, "lowest_plasmon_eV": 16.93, "interband_onset_eV": null, "reflectance_percent": {"450 nm": 59, "550 nm": 56, "633 nm": 55, "650 nm": 54}, "permittivity_at_633_nm": {"ε1": 8.9, "ε2": 27}, "dip_in_reflectance": {"wavelength_nm": 740, "reflectance_percent": 53}, "interband_ε2": {"0.5 eV": 47, "0.75 eV": 43, "1 eV": 42, "1.25 eV": 26, "1.5 eV": 23, "2 eV": 27, "3 eV": 27, "5 eV": 16}, "colour_CIELAB": {"L*": 80, "a*": -1, "b*": -3, "C*": 3}, "sunlight_absorbed_by_an_opaque_piece_percent": 38, "daylight_through_a_10_nm_film_percent": 15, "absorption_of_a_small_sphere_in_water_um2_per_um3": {"400 to 700 nm": 8.4, "700 to 1350 nm": 4.8}, "mean_interband_ε2_from_800_to_2500_nm": 36}, "ground_state": {"method": "r²SCAN", "program": "dft", "energy_above_hull_meV_per_atom": 142, "magnetic_order": "none"}, "notes_on_the_results": {"notes": ["The mean ε₁ first rises through zero at 1.47 eV, but with an ε₂ of 24 that is too damped to count as a plasmon. The lowest zero that is sharp, or has little loss, is the plasmon at 16.93 eV.", "Up to 8 eV, the mean ε₂ of the transitions between bands has local peaks of 47 at 0.6 eV, 32 at 2.5 eV and 19 at 4.7 eV. It is already over 1 at 0.3 eV, the lowest energy that is looked at, so no onset is given. A clear window, in which it stays under 1 just above the plasmon, is looked for only where the plasmon lies under 5 eV.", "Between 0.5 and 5 eV, a small sphere of it in water absorbs with its most prominent peak at 4.20 eV, where its cross-section for each volume is 31 μm² per μm³ and ε is −1.8 + 14i. The sphere's plasmon needs ε₁ near −3.5 and a small ε₂."]}, "run_times": {"this_property": ["r²SCAN single point with independent-particle optics (4 atoms, 1,024 k-points, 67 bands, k·p interpolation between the k-points): 18 s on 4 vCPUs (AMD EPYC)."]}}